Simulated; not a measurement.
{"formula": "KLiZnS2", "space_group": "I-4m2", "property": "spin–orbit splittings at the band edges", "method": {"name": "r²SCAN with spin–orbit coupling", "program": "dft", "known_error": "In our tests on 11 semiconductors with no atom heavier than tellurium, r²SCAN's split-off energies were typically 5% under the measured ones (in Carrier and Wei, arXiv:cond-mat/0403409), while its gaps are usually too narrow, and its spin splittings have had only one test against measurement (Sakano et al., arXiv:1205.3005)."}, "notes": ["The bands, and so the gap, were made self-consistent with spin–orbit coupling, with no atom moved.", "Coordinates of k are in the reciprocal axes of the conventional cell.", "The remaining notes are on the crystal's structure and ground state.", "The gap in r²SCAN is typically 20 to 30% too narrow, by our tests."], "values": {"r²SCAN_gap_without_the_coupling_eV": 3.11, "r²SCAN_gap_with_the_coupling_eV": 3.11, "valence_top_at": "near k = (0.11, 0.11, 0)", "conduction_bottom_at": "Γ", "valence_spin_splitting_meV": 4, "conduction_spin_splitting_meV": 0, "conduction_spin_splitting_coefficient_α_eV_Å": "under 0.05"}, "structure": {"cell": {"a": 3.939, "c": 13.222}, "sites": [["K", "2a", 0, 0, 0], ["Li", "2c", 0, 0.5, 0.25], ["Zn", "2d", 0, 0.5, 0.75], ["S", "4e", 0, 0, 0.3516]], "relaxed_in": "r²SCAN", "starting_structure": "a calculated one from the Materials Project"}, "ground_state": {"method": "r²SCAN", "program": "dft", "energy_above_hull_meV_per_atom": 0, "magnetic_order": "none"}, "notes_on_the_results": {"notes": ["Without the coupling, neither edge is a threefold level that lies clear of the other bands, so no split-off energy is given.", "Spins at the valence edge: the band's two branches lie 4.4 meV apart. The edge is a valley away from the k-points at which time reversal makes them meet, so it has no linear coefficient.", "Spins at the conduction edge: the band's two branches lie within 1 meV of each other. Near Γ they have no splitting that is linear in k, or one with a coefficient under 0.05 eV Å."]}, "run_times": {"this_property": ["r²SCAN+SOC single point with band energies (5 atoms, 100 k-points, with a search for the band edges over many further k-points): 5 s on 16 vCPUs (AMD EPYC)."]}}